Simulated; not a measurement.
{"formula": "C12H8MnN8", "space_group": "P2_1", "property": "one free layer's structure and bands, and the energy to peel it off the crystal", "method": {"name": "r²SCAN+rVV10, with HSE06 for the gap that is marked so", "program": "dft", "known_error": "Layers with moments or a Hubbard U are all but untested against measurement, and in our tests of r²SCAN+rVV10 on others its exfoliation energies lay within the wide scatter of measurements for three crystals and 35% under the one measurement for a fourth, the gaps of 11 monolayers were on average a fifth narrower than tunnelling spectra give on a substrate (which itself narrows them), and the ionisation energies of three dichalcogenides were within 0.15 eV of the usual values on a substrate, so that with the narrow gaps their affinities came out 0.4 to 0.6 eV too large, while wide-gap BN's ionisation energy was 1.5 eV too small. Those tests were all without HSE06."}, "notes": ["X lies along the layer's a, and Y along its b.", "The layer's values leave out spin–orbit coupling.", "The free layer keeps the order of spins that it has within the crystal, and no other was tried.", "The shortest contact between the crystal's layers is H–H.", "The layer was relaxed with about 14 Å of vacuum between its images, keeping its symmetry, and wasn't tested for distortions or unstable vibrations. Its cell is converged to about 0.3% by its stress, with any steps made between relaxations in fixed cells.", "The space group and the ground state are the bulk crystal's, as are the sizes of the errors in the later notes, though their warnings about the method hold for the layer too.", "The remaining notes are on the crystal's structure and ground state.", "r²SCAN makes azides too stable beside N₂. So an azide can seem stable though the real one would release energy by giving off N₂.", "Without a U, the gap in r²SCAN+rVV10 of a compound with moments on an open d shell can be several times too narrow.", "r²SCAN+rVV10 can choose the wrong magnetic order, or give one to a crystal that really has none."], "caution": "Some of these results are doubtful; see the notes after them.", "structure": {"free_layer": {"layer_group_in_its_standard_setting": "p2_111", "cell": {"a": 6.54, "b": 8.495, "gamma": 90.0}, "columns": ["element", "x", "y", "height_Å", "moment_within_its_sphere_μB"], "atoms": [["Mn", 0.0125, 0.8009, -0.245, 4.16], ["Mn", 0.5125, 0.1991, 0.245, -4.16], ["C", 0.6536, 0.8616, -4.657, 0.0], ["C", 0.8388, 0.9338, -4.374, 0.0], ["C", 0.7677, 0.3797, -4.206, 0.0], ["C", 0.59, 0.2926, -4.043, 0.0], ["C", 0.5538, 0.778, -3.658, 0.0], ["C", 0.9009, 0.3963, -3.135, 0.0], ["C", 0.9181, 0.9203, -3.087, 0.0], ["C", 0.5497, 0.2266, -2.797, 0.0], ["C", 0.1055, 0.9975, -2.667, 0.0], ["C", 0.3722, 0.1286, -2.539, 0.0], ["C", 0.6452, 0.7678, -2.409, 0.0], ["C", 0.8481, 0.3281, -1.921, 0.0], ["C", 0.3481, 0.6719, 1.921, 0.0], ["C", 0.1452, 0.2322, 2.409, 0.0], ["C", 0.8722, 0.8713, 2.539, 0.0], ["C", 0.6055, 0.0025, 2.667, 0.0], ["C", 0.0497, 0.7734, 2.797, 0.0], ["C", 0.4181, 0.0797, 3.087, 0.0], ["C", 0.4009, 0.6037, 3.135, 0.0], ["C", 0.0538, 0.222, 3.658, 0.0], ["C", 0.09, 0.7074, 4.043, 0.0], ["C", 0.2676, 0.6203, 4.206, 0.0], ["C", 0.3388, 0.0661, 4.374, 0.0], ["C", 0.1536, 0.1384, 4.657, 0.0], ["N", 0.2288, 0.0862, -3.427, 0.0], ["N", 0.8233, 0.8364, -2.126, 0.01], ["N", 0.6754, 0.2472, -1.742, -0.01], ["N", 0.1677, 0.9858, -1.388, 0.01], ["N", 0.3409, 0.0697, -1.307, -0.01], ["N", 0.2172, 0.6312, -1.216, -0.02], ["N", 0.2601, 0.5102, -0.713, 0.0], ["N", 0.2983, 0.3905, -0.193, 0.02], ["N", 0.7983, 0.6095, 0.193, -0.02], ["N", 0.7601, 0.4898, 0.713, 0.0], ["N", 0.7172, 0.3688, 1.216, 0.02], ["N", 0.8409, 0.9303, 1.307, 0.01], ["N", 0.6677, 0.0142, 1.388, -0.01], ["N", 0.1754, 0.7528, 1.742, 0.01], ["N", 0.3233, 0.1636, 2.126, -0.01], ["N", 0.7288, 0.9137, 3.427, 0.0], ["H", 0.5861, 0.8725, -5.643, 0.0], ["H", 0.8026, 0.4334, -5.162, 0.0], ["H", 0.9213, 0.0027, -5.107, 0.0], ["H", 0.4829, 0.273, -4.851, 0.0], ["H", 0.4069, 0.7225, -3.819, 0.0], ["H", 0.0422, 0.462, -3.215, 0.0], ["H", 0.5736, 0.7032, -1.603, 0.0], ["H", 0.9482, 0.3364, -1.061, 0.0], ["H", 0.4482, 0.6636, 1.061, 0.0], ["H", 0.0736, 0.2968, 1.603, 0.0], ["H", 0.5422, 0.538, 3.215, 0.0], ["H", 0.9069, 0.2775, 3.819, 0.0], ["H", 0.9829, 0.727, 4.851, 0.0], ["H", 0.4213, 0.9973, 5.107, 0.0], ["H", 0.3026, 0.5666, 5.162, 0.0], ["H", 0.0861, 0.1275, 5.643, 0.0]], "relaxed_in": "r²SCAN+rVV10"}, "bulk_crystal": {"cell": {"a": 8.477, "b": 6.521, "c": 11.744, "beta": 111.3}, "sites": [["Mn", "2a", 0.2098, -0.003, 0.0222], ["C", "2a", 0.0094, 0.1341, 0.7673], ["C", "2a", 0.0959, 0.9554, 0.7445], ["C", "2a", 0.1057, 0.9123, 0.6312], ["C", "2a", 0.1282, 0.9022, 0.2449], ["C", "2a", 0.1883, 0.7352, 0.618], ["C", "2a", 0.2258, 0.0896, 0.2834], ["C", "2a", 0.2391, 0.6578, 0.827], ["C", "2a", 0.2537, 0.6035, 0.7169], ["C", "2a", 0.2775, 0.1661, 0.4021], ["C", "2a", 0.3435, 0.365, 0.2198], ["C", "2a", 0.3646, 0.3509, 0.4279], ["C", "2a", 0.3964, 0.4538, 0.335], ["N", "2a", 0.0086, 0.1679, 0.8801], ["N", "2a", 0.0751, 0.777, 0.3143], ["N", "2a", 0.0791, 0.8416, 0.1276], ["N", "2a", 0.1654, 0.8311, 0.842], ["N", "2a", 0.2614, 0.1867, 0.1943], ["N", "2a", 0.3817, 0.2097, 0.9818], ["N", "2a", 0.425, 0.7921, 0.1122], ["N", "2a", 0.4772, 0.2485, 0.9339], ["H", "2a", 0.0479, 1.0157, 0.5553], ["H", "2a", 0.1977, 0.7025, 0.5301], ["H", "2a", 0.2479, 0.0812, 0.471], ["H", "2a", 0.2865, 0.5587, 0.9063], ["H", "2a", 0.317, 0.4618, 0.7111], ["H", "2a", 0.3675, 0.4388, 0.1451], ["H", "2a", 0.4065, 0.4152, 0.5194], ["H", "2a", 0.46, 0.6008, 0.3494]], "relaxed_in": "r²SCAN+rVV10", "starting_structure": "a measured one from the Crystallography Open Database"}}, "values": {"exfoliation_energy_meV_per_Å2": 13.7, "exfoliation_energy_meV_per_atom": 13, "layer_band_gap_eV": 1.86, "layer_gap_is_direct": null, "layer_least_direct_gap_eV": 1.87, "layer_least_direct_gap_at": "Γ", "layer_band_gap_hse06_eV": 3.24, "layer_ionisation_energy_eV": 3.74, "layer_electron_affinity_eV": 1.88, "layer_magnetic_order": "antiferromagnetic", "layer_thickness_between_outermost_nuclei_Å": 11.29, "layer_strain_when_freed_percent": {"least": 0.2, "greatest": 0.3}, "layer_spacing_in_the_crystal_Å": 10.94, "shortest_contact_between_layers_Å": 2.29}, "ground_state": {"method": "r²SCAN+rVV10", "program": "dft", "energy_above_hull_meV_per_atom": 234, "magnetic_order": "antiferromagnetic"}, "notes_on_the_results": {"notes": ["The layer's gap comes out indirect, with its valence top at S and its conduction bottom at X, but by under 0.1 eV, too little for the method to settle.", "In HSE06, by the DFT code, at the same positions and without spin–orbit coupling, the layer's gap is 3.24 eV. The crystal's gap in HSE06 is 3.24 eV."]}, "run_times": {"this_property": ["r²SCAN+rVV10 single point, 8 runs (58 atoms, spin-polarised): from 33 s (36 k-points) to 48 s (12 k-points, cell with vacuum) on 16 vCPUs (AMD EPYC), summing to 5.3 min.", "r²SCAN+rVV10 relaxation in a fixed cell, 6 runs (58 atoms, spin-polarised): from 77 s (12 k-points, cell with vacuum, 7 steps) to 3.9 min (12 k-points, cell with vacuum, 20 steps) on 16 vCPUs (AMD EPYC), summing to 15 min.", "r²SCAN+rVV10 single point with band energies, 2 runs (58 atoms, 12 k-points, spin-polarised, cell with vacuum): 2.5 min (bands at 48 k-points) and 3.8 min (bands at 72 k-points) on 16 vCPUs (AMD EPYC).", "HSE06 single point with band energies (58 atoms, 6 k-points, bands at 5 k-points, spin-polarised, cell with vacuum): 2.0 min on 32 vCPUs (AMD EPYC).", "HSE06 single point with band energies (58 atoms, 12 k-points, bands at 4 k-points, spin-polarised): 90 s on 16 vCPUs (AMD EPYC).", "Together these used 8.6 vCPU-hours."]}}